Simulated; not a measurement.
{"formula": "Nb5H4", "space_group": "I4/m", "property": "electric field gradients and quadrupole couplings", "method": {"name": "r²SCAN", "program": "dft", "known_error": "In our tests on 74 crystals, 83 quadrupole couplings of various elements lay typically 10% from the measured ones, and within 25% four times in five, though small ones can be far off."}, "notes": ["The gradients are for atoms at rest. Vzz is the tensor's principal value of largest size. A coupling is the size of eQVzz/h, for the isotope's tabulated quadrupole moment Q (Stone, IAEA, INDC(NDS)-0833, 2021). A site's number counts its element's sites in the structure's order.", "Our tests had no ²H."], "caution": "Some of these results are doubtful; see the notes after them.", "structure": {"cell": {"a": 7.683, "c": 3.447}, "sites": [["Nb", "2a", 0, 0, 0], ["Nb", "8h", 0.201, 0.4004, 0], ["H", "8h", 0.0006, 0.7487, 0]], "relaxed_in": "r²SCAN", "starting_structure": "a calculated one from the Alexandria database"}, "values": {"sites": {"Nb1": {"Vzz_1e21_V_per_m2": -3.56, "asymmetry": 0.0, "Vzz_axis": "along c", "isotope": "93Nb", "quadrupole_coupling_size_MHz": 27.5, "highest_NQR_line_MHz": 4.59}, "Nb2": {"Vzz_1e21_V_per_m2": -1.69, "asymmetry": 0.09, "Vzz_axis": "at right angles to c (towards a neighbouring H)", "isotope": "93Nb", "quadrupole_coupling_size_MHz": 13.1, "highest_NQR_line_MHz": 2.17}, "H": {"Vzz_1e21_V_per_m2": -0.46, "asymmetry": 0.08, "isotope": "2H", "quadrupole_coupling_size_MHz": 0.032, "highest_NQR_line_MHz": 0.024}}}, "ground_state": {"method": "r²SCAN", "program": "dft", "energy_above_hull_meV_per_atom": 27, "magnetic_order": "none"}, "notes_on_the_results": {"notes": ["By Löwdin's projections, Nb1's d orbitals hold 4.35 electrons, and dxy + dx²−y² − (dxz + dyz)/2 − dz² is −0.08, with z along the axis of Vzz; Nb2's d orbitals hold 4.30 electrons, and dxy + dx²−y² − (dxz + dyz)/2 − dz² is 0.00, with z along the axis of Vzz. These counts move charge from anions to cations, so they compare only between sites with like neighbours, and to about 0.03 electron. A positive imbalance makes Vzz more positive, but uneven p orbitals, which aren't counted, often outweigh it.", "At H, a coarser mesh of k-points may change the gradient by up to a quarter, or by 0.04 × 10²¹ V/m² where it is small."]}, "run_times": {"this_property": ["r²SCAN single point with electric field gradients, 2 runs (9 atoms): 7 s (2,187 k-points) and 11 s (3,993 k-points) on 16 vCPUs (Intel Xeon).", "r²SCAN single point (9 atoms, 1,029 k-points): 22 s on 4 vCPUs (Intel Xeon).", "Together these used 6.3 vCPU-minutes."]}}